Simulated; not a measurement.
{"formula": "Fe3NiRh4", "space_group": "Pmmm", "property": "magnetic moments under pressure", "method": {"name": "r²SCAN, from cells of slightly less and more volume with the shape and atoms relaxed, at 0 K", "program": "dft", "known_error": "In our tests of r²SCAN on three strongly magnetic metals, the net moment's fall with pressure was within 12% of the measured one in two of them, but three times too small in YFe₂, and in 29 crystals whose d ln m/d ln V was 1 or more, another meta-GGA found no magnetic order in half, and typically differed by a factor of two in the rest."}, "notes": ["The remaining notes are on the crystal's structure and ground state.", "r²SCAN puts the magnetic metals Cr, Fe and Co too low in energy beside many of their compounds, so one that has been made can seem unstable, most of all where that element is among its competing phases.", "r²SCAN can give a metal moments that are too large, or that the real one lacks, and can choose the wrong order."], "caution": "Some of these results are doubtful; see the notes after them.", "values": {"log_moment_slope_with_log_volume": 0.44, "hydrostatic_bulk_modulus_GPa": 209}, "structure": {"cell": {"a": 3.013, "b": 4.191, "c": 8.358}, "sites": [["Fe", "1a", 0, 0, 0], ["Fe", "2r", 0, 0.5, 0.2571], ["Ni", "1c", 0, 0, 0.5], ["Rh", "1f", 0.5, 0.5, 0], ["Rh", "1h", 0.5, 0.5, 0.5], ["Rh", "2s", 0.5, 0, 0.2478]], "relaxed_in": "r²SCAN", "starting_structure": "a calculated one from the Alexandria database"}, "ground_state": {"method": "r²SCAN", "program": "dft", "energy_above_hull_meV_per_atom": 11, "magnetic_order": "ferromagnetic"}, "notes_on_the_results": {"notes": ["With 2% less and more volume (steps of 0.02 in ln V), and the shape and atoms relaxed, in the same magnetic order, the pressure changes by +4.41 and −3.96 GPa, which is a bulk modulus of 209 GPa. Each 1% of volume changes a by 0.30%, b by 0.32% and c by 0.38%.", "The integral of the spin density's size, which is 2.04 μB per atom, changes by −0.86% when squeezed and by +0.90% when stretched, so d ln m/d ln V is 0.44. The net moment changes by −0.105 and +0.112 μB per formula unit.", "Its elastic constants didn't settle whether the structure is mechanically stable, and these results are for it with its symmetry kept.", "The remaining notes are on the crystal's structure and ground state.", "The ground state leaves out spin–orbit coupling, which is strong on Rh, and can change or remove the moments, and with them the order and any gap."]}, "run_times": {"this_property": ["r²SCAN relaxation in a fixed cell, 8 runs (8 atoms, 800 k-points, spin-polarised): from 30 s to 53 s (both of those: 3 steps) on 16 vCPUs (Intel Xeon), summing to 5.3 min."]}}